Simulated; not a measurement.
{"formula": "Li2Ba4Cd3P6", "space_group": "Cmcm", "property": "band gap", "method": {"name": "HSE06, without phonons or spin–orbit coupling, but for the values that name the coupling", "program": "dft", "known_error": "In our tests on 150 semiconductors to which it gave 1 to 4 eV, HSE06 missed the measured gap by 0.3 eV on average, and was up to about 1 eV too narrow in ionic ones."}, "notes": ["Coordinates of k are in the reciprocal axes of the conventional cell."], "structure": {"cell": {"a": 4.475, "b": 19.804, "c": 16.812}, "sites": [["Li", "4c", 0, 0.0639, 0.25], ["Li", "4c", 0, 0.3514, 0.25], ["Ba", "8f", 0, 0.3282, 0.5683], ["Ba", "8f", 0, 0.4845, 0.1221], ["Cd", "4c", 0, 0.2047, 0.25], ["Cd", "8f", 0, 0.15, 0.6256], ["P", "4c", 0, 0.6214, 0.25], ["P", "4c", 0, 0.9309, 0.25], ["P", "8f", 0, 0.0563, 0.0107], ["P", "8f", 0, 0.2814, 0.1188]], "relaxed_in": "r²SCAN+rVV10", "starting_structure": "a calculated one from the Materials Project"}, "values": {"band_gap_eV": 1.09, "gap_type": "indirect", "valence_top_at": "zone-boundary point k = (0, 1, 0)", "conduction_bottom_at": "Γ", "least_direct_gap_eV": 1.13, "least_direct_gap_at": "zone-boundary point k = (0, 1, 0)", "band_gap_with_spin_orbit_eV": 1.08}, "ground_state": {"method": "r²SCAN+rVV10", "program": "dft", "energy_above_hull_meV_per_atom": 0, "band_gap_eV": 0.73, "magnetic_order": "none"}, "notes_on_the_results": {"notes": ["The gap with spin–orbit coupling is HSE06's, less the 0.01 eV that the coupling takes from the gap in r²SCAN on this structure."]}, "run_times": {"this_property": ["HSE06 single point with band energies (30 atoms, 20 k-points, bands at 3 k-points): 47 s on 32 vCPUs (AMD EPYC).", "r²SCAN single point (30 atoms, 20 k-points): 29 s on 4 vCPUs (AMD EPYC).", "r²SCAN single point (30 atoms, 80 k-points): 23 s on 16 vCPUs (AMD EPYC).", "r²SCAN single point with band energies, 3 runs (30 atoms, 40 k-points): from 24 s (bands at 7 k-points) to 43 s (bands at 62 k-points) on 16 vCPUs (AMD EPYC), summing to 92 s.", "r²SCAN+SOC single point with band energies (30 atoms, 24 k-points, with a search for the band edges over many further k-points): 50 s on 16 vCPUs (AMD EPYC).", "Together these used 71 vCPU-minutes.", "Of these, the runs added for a study of the band edges with spin–orbit coupling (methods run: r²SCAN, r²SCAN+SOC) used 46 vCPU-minutes.", "A calculation may also rest on runs that weren't added for it."]}}